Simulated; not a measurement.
{"formula": "ZrRuPt2", "space_group": "P4/mmm", "property": "Bader charges", "method": {"name": "r²SCAN, with Bader's analysis of the density", "program": "our DFT code", "known_error": "In our tests on over 100 crystals, our DFT code's and VASP's mean charges of an element differed by 0.01 e in the median, and by about 0.3 e at most, in perchlorates, where our DFT code's match a calculation with all the electrons."}, "notes": ["A Bader charge is not an oxidation state: in a salt it's usually smaller, and in an alloy it also counts how the atoms share the space.", "Our own script averages the atoms' charges, and gives any maximum of the density on a bond between two like atoms of a non-metal or metalloid to those atoms.", "Electrons between the atoms, as in an electride, count as an atom's unless the density has a maximum there.", "The values leave out spin–orbit coupling."], "values": {"mean_charges_e": {"Zr": 1.82, "Ru": -0.23, "Pt": -0.8}, "mean_basin_volumes_Å3": {"Zr": 11.5, "Ru": 15.7, "Pt": 18.0}}, "structure": {"cell": {"a": 3.926, "c": 4.097}, "sites": [["Zr", "1a", 0, 0, 0], ["Ru", "1c", 0.5, 0.5, 0], ["Pt", "2e", 0, 0.5, 0.5]], "relaxed_in": "r²SCAN", "starting_structure": "a calculated one from the Alexandria database"}, "ground_state": {"method": "r²SCAN", "program": "our DFT code", "energy_above_hull_meV_per_atom": 27, "magnetic_order": "none"}, "run_times": {"this_property": ["Our DFT code, r²SCAN single point with Bader charges (4 atoms, 3,168 k-points): 17 s on 4 vCPUs (AMD EPYC)."]}}